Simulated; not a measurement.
{"formula": "La3FeAlS7", "space_group": "P6_3", "property": "electronic permittivity and Born charges", "method": {"name": "HSE06 perturbation theory, with the ions held, on the structure from r²SCAN, in its magnetic order and averaged over that order's domains", "program": "dft", "known_error": "In our tests of HSE06 on 15 magnetic insulators, beside four in which it gave no value or didn't finish, the electronic permittivity was typically 6% from the measured one, and no crystal's mean error was much over 10%, except in two compounds of Eu, whose values were 20 and 51% too high."}, "notes": ["The indices and the reflectance, at normal incidence, hold well below the gap and above the vibrations, and the polarisability is by Clausius and Mossotti's relation. A single permittivity is a mean over directions, and the single index and the reflectance follow from the mean electronic permittivity. The principal indices are listed lowest first, and the birefringence is their spread.", "Tensors have x along a and y in the plane of a and b, and a Born tensor is that of the atom at its site's listed position, with a row for each direction of the field. An element's sites are numbered in the structure's order.", "The structure's stability wasn't tested in HSE06.", "The remaining notes are on the crystal's structure and ground state.", "r²SCAN can choose the wrong magnetic order, or give one to a crystal that really has none."], "caution": "Some of these results are doubtful; see the notes after them.", "values": {"electronic_permittivity": 6.14, "refractive_index": 2.48, "principal_refractive_indices": [2.477, 2.477, 2.48], "birefringence": 0.003, "reflectance_below_the_gap": 0.181, "electronic_polarisability_Å3_per_formula_unit": 41.3, "electronic_permittivity_tensor": [[6.13, 0, 0], [0, 6.13, 0], [0, 0, 6.15]], "born_charges_e": [{"site": "La", "mean": 4.22, "tensor": [[3.64, -0.22, 0.29], [-0.14, 5.29, 0.53], [0.31, 0.14, 3.74]]}, {"site": "Fe", "mean": 1.96, "tensor": [[1.65, -0.01, 0], [0.01, 1.65, 0], [0, 0, 2.57]]}, {"site": "Al", "mean": 2.56, "tensor": [[2.36, 0.09, 0], [-0.09, 2.36, 0], [0, 0, 2.96]]}, {"site": "S1", "mean": -2.38, "tensor": [[-2.24, 0, 0], [0, -2.24, 0], [0, 0, -2.67]]}, {"site": "S2", "mean": -2.56, "tensor": [[-2.69, -0.05, 0.08], [-0.14, -2.23, -0.24], [0, -0.18, -2.75]]}, {"site": "S3", "mean": -2.38, "tensor": [[-2.69, 0.27, 0.24], [0.34, -2.49, -0.19], [0.34, -0.16, -1.95]]}]}, "structure": {"cell": {"a": 10.193, "c": 6.088}, "sites": [["La", "6c", 0.1406, 0.3738, 0], ["Fe", "2a", 0, 0, 0.2927], ["Al", "2b", "1/3", "2/3", 0.4209], ["S", "2b", "1/3", "2/3", 0.7849], ["S", "6c", 0.0871, 0.2284, 0.5481], ["S", "6c", 0.1014, 0.5815, 0.2764]], "relaxed_in": "r²SCAN", "starting_structure": "a calculated one from the Materials Project"}, "ground_state": {"method": "r²SCAN", "program": "dft", "energy_above_hull_meV_per_atom": 0, "magnetic_order": "antiferromagnetic", "kind_of_order_is_decided_in_this_method": false}, "notes_on_the_results": {"notes": ["The field's k-mesh was a little too coarse. So HSE06's response is corrected by half of the change that PBEsol+U shows from that mesh to a converged one, since HSE06's electronic permittivity changed by about that share in our tests. Uncorrected, the mean electronic permittivity is 6.06.", "Where the gap without exact exchange is narrow or closed, as it is here, HSE06's electronic permittivity can be far off.", "The remaining notes are on the crystal's structure and ground state.", "The magnetic order is undecided, since the states that were compared may fill their orbitals differently.", "A distortion to a lower symmetry strains the crystal by up to 0.6% and shifts atoms by up to 0.04 Å, which is averaged out in the structure that is given.", "Without a U, the gap in r²SCAN of a compound with moments on an open d shell can be several times too narrow."]}, "run_times": {"this_property": ["HSE06 single point (24 atoms, 16 k-points, spin-polarised): 3.9 min on 16 vCPUs (AMD EPYC).", "HSE06 DFPT permittivity and Born charges with their ground state (24 atoms, 16 k-points, spin-polarised): 2.7 h on 32 vCPUs (AMD EPYC).", "PBEsol+U single point, 4 runs (spin-polarised): from 59 s (48 atoms, 12 k-points) to 2.6 min (48 atoms, 40 k-points) on 16 vCPUs (AMD EPYC), summing to 6.1 min.", "PBEsol+U search for the lowest filling of the orbitals (48 atoms, 4 k-points, spin-polarised, light settings): 5.9 min on 4 vCPUs (AMD EPYC).", "PBEsol+U single point with band energies, 2 runs (24 atoms, 80 k-points, spin-polarised): 95 s (bands at 53 k-points) and 1.8 min (bands at 68 k-points) on 16 vCPUs (AMD EPYC).", "PBEsol+U DFPT permittivity and Born charges with their ground state (24 atoms, 16 k-points, spin-polarised): 6.5 min on 16 vCPUs (AMD EPYC).", "PBEsol+U DFPT permittivity and Born charges with their ground state (24 atoms, 32 k-points, 256-point k-mesh for the field's response in a reduced basis, spin-polarised): 12 min on 32 vCPUs (Intel Xeon).", "Together these used 97 vCPU-hours."]}}